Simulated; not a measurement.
{"subject": "Segregation of S in place of Ni to the (111) twin boundary of NiSi (MnP type)", "series": ["Guests in place of Ni at the (111) twin boundary of NiSi (MnP type), in which the guest changes", "S in place of Ni at the grain boundaries of NiSi (MnP type), in which the boundary changes"], "method": "Plane-wave PAW r²SCAN, at a cutoff of 480 eV, with no spin–orbit coupling, zero-point energy or entropy. The periodic cell has 240 sites and one guest for every 1.14 nm² of the boundary, 10.1 Å from its images. Its size is fixed, and its second boundary, whose atoms are held, is 12.7 Å away. The learned potential PET-MAD proposed forms at the boundary from 43 starts. r²SCAN relaxed 6 of those forms, mostly the likeliest to be lowest. The perfect crystal, in a cell of 96 sites, was searched likewise. Throughout, the perfect crystal included, the guest replaces one Ni atom. It may prefer another sort of site, which isn't compared here. A guest beside a vacancy wasn't tried, and a large one may lie lower there. Relaxations ran to 0.015 eV/Å, looser than the program's default, on 4 k-points with a Gaussian smearing of 0.25 eV. Each energy is a single point on 21 k-points, at a smearing of 0.15 eV, with a search for lower electronic states, extrapolated to no smearing. In those the program solves a few k-points and interpolates to the rest, which isn't its default, and the search's trials take a coarser mesh. The other cells' meshes are about as dense. The other methods are such single points on r²SCAN's lowest structures, scaled to their own volume of NiSi: PBEsol (360 eV, lengths × 0.9978) and RPBE (360 eV, lengths × 1.0162). Neighbours are an element's atoms up to 1.25 times as far as its nearest. A segregation energy is a form's energy less that of the guest's lowest form in the perfect crystal, so a negative one means that the boundary binds it. Whether the guest would dissolve or precipitate isn't tested.", "known_errors": "In our tests on 6 cases in conducting compounds, twice the area moved the lowest segregation energy by 0.03 eV on average (3% of the mean size, and at most 0.05 eV), and the change in the work of separation by 0.02 eV on average (2% of the mean size, and at most 0.03 eV). Harder searches on other potentials found a form over 0.05 eV lower, in the bulk or at the boundary, in 1 of 20 random cases, and on the faces in 1 of 20. The wider cells were of NiAl, RuAl and TiN, the searches were in those, ZrN and TaN, and neither had a silicide or an antisite.", "lab_check": "Too few measurements could be compared to pass or fail our segregation energies in conducting compounds. Against the only one, a loosely measured free energy in NiAl, r²SCAN bound the guest too strongly, by 438% of the measured size.", "clean_boundary": {"method": "r²SCAN", "crystal": "MnP type", "disorientation_deg": 83.43, "energy_J_m2": 0.748, "excess_volume_A": 0.21, "work_of_separation_J_m2": 3.09, "roomiest_hole_radius_A": 2.15, "roomiest_hole_radius_in_the_bulk_A": 1.93, "repeat_in_coincidence_cells": 1, "found_by": "A search of 1,863 trials on interatomic potentials, ranked by the learned PET-MAD, varied the grains' slide, the boundary's number of atoms and its repeat, at the crystal's composition. r²SCAN relaxed the lowest candidates, and this is the lowest of those that ended soundly, or the simplest that ties with it."}, "in_the_perfect_crystal": [{"form": "in place of Ni", "r²SCAN": {"site_without_the_guest": {"neighbours": "6 Si at a mean 2.34 Å and 4 Ni at a mean 2.67 Å", "Voronoi_volume_A3": 11.5}, "guest_off_that_site_A": 0.6, "guest_to_neighbours_A": {"Si": [2.2, 2.2, 2.37, 2.52], "Ni": [2.22]}, "guest_Voronoi_volume_A3": 13.3, "largest_move_of_the_host_A": 0.32, "guest_Bader_charge_e": -1.46}}], "at_the_boundary": [{"form": "in place of Ni, on the plane (the roomiest site)", "such_places_per_nm2": 2.63, "r²SCAN": {"site_without_the_guest": {"neighbours": "6 Si at a mean 2.43 Å and 5 Ni at a mean 2.81 Å", "Voronoi_volume_A3": 12.9}, "guest_off_that_site_A": 0.75, "guest_to_neighbours_A": {"Ni": [2.23, 2.23], "Si": [2.25, 2.25, 2.65, 2.65]}, "guest_Voronoi_volume_A3": 14.3, "largest_move_of_the_host_A": 0.34, "guest_Bader_charge_e": -1.22, "segregation_energy_eV": -1.69}}, {"form": "in place of Ni, 0.8 Å from the plane", "such_places_per_nm2": 5.25, "r²SCAN": {"site_without_the_guest": {"neighbours": "5 Si at a mean 2.33 Å and 5 Ni at a mean 2.75 Å", "Voronoi_volume_A3": 12.7}, "guest_off_that_site_A": 0.85, "guest_to_neighbours_A": {"Ni": [2.2, 2.31], "Si": [2.32, 2.43, 2.56, 2.83]}, "guest_Voronoi_volume_A3": 14.4, "largest_move_of_the_host_A": 0.29, "guest_Bader_charge_e": -0.98, "segregation_energy_eV": -1.12}}, {"form": "off its site, 0.3 Å from the plane, with one Ni site left empty 1.7 Å away", "such_places_per_nm2": 5.25, "r²SCAN": {"site_without_the_guest": {"neighbours": "5 Si at a mean 2.29 Å and 5 Ni at a mean 2.76 Å", "Voronoi_volume_A3": 11.9}, "guest_off_that_site_A": 1.69, "guest_to_neighbours_A": {"Si": [2.14, 2.36], "Ni": [2.15, 2.17, 2.29]}, "guest_Voronoi_volume_A3": 13.2, "largest_move_of_the_host_A": 0.37, "guest_Bader_charge_e": -1.23, "segregation_energy_eV": -1.04}}, {"form": "in place of Ni, on the plane", "such_places_per_nm2": 2.63, "r²SCAN": {"site_without_the_guest": {"neighbours": "6 Si at a mean 2.31 Å and 5 Ni at a mean 2.93 Å", "Voronoi_volume_A3": 11.6}, "guest_off_that_site_A": 0.87, "guest_to_neighbours_A": {"Ni": [2.17, 2.17], "Si": [2.37, 2.38, 2.49, 2.5]}, "guest_Voronoi_volume_A3": 13.3, "largest_move_of_the_host_A": 0.29, "guest_Bader_charge_e": -1.11, "segregation_energy_eV": -0.69}}, {"form": "in place of Ni, 2.2 Å from the plane", "such_places_per_nm2": 5.25, "r²SCAN": {"site_without_the_guest": {"neighbours": "6 Si at a mean 2.33 Å and 4 Ni at a mean 2.73 Å", "Voronoi_volume_A3": 11.6}, "guest_off_that_site_A": 0.74, "guest_to_neighbours_A": {"Ni": [2.16], "Si": [2.21, 2.22, 2.23, 2.66]}, "guest_Voronoi_volume_A3": 13.6, "largest_move_of_the_host_A": 0.47, "guest_Bader_charge_e": -1.52, "segregation_energy_eV": -0.49}}, {"form": "in place of Ni, 2.8 Å from the plane (the tightest site)", "such_places_per_nm2": 5.25, "r²SCAN": {"site_without_the_guest": {"neighbours": "6 Si at a mean 2.33 Å and 4 Ni at a mean 2.67 Å", "Voronoi_volume_A3": 11.3}, "guest_off_that_site_A": 0.59, "guest_to_neighbours_A": {"Ni": [2.2], "Si": [2.2, 2.24, 2.31, 2.73]}, "guest_Voronoi_volume_A3": 13.7, "largest_move_of_the_host_A": 0.55, "guest_Bader_charge_e": -1.43, "segregation_energy_eV": -0.11}}], "lowest_form": {"segregation_energy_eV": {"r²SCAN": -1.69, "PBEsol": -1.56, "RPBE": -1.45}, "agreement": "The methods agree on the sign. In r²SCAN, PBEsol and RPBE the boundary binds the guest. They span 0.24 eV, or 14% of the largest."}, "cohesion": {"method": "The cell is parted at the weakest cut that was found for the clean boundary (others may be as weak) by 13 Å of vacuum, with a dipole correction, and relaxed. The change in the work of separation is the guest's energy on the faces less that in its lowest form at the boundary (Rice and Wang's measure), so a positive one strengthens it and a negative one embrittles it. This is ideal brittle parting, with no plasticity, and it matters only as far as the guest gathers there. r²SCAN relaxed 5 of the potential's forms on the faces.", "lab_check": "Too few measurements could be compared to pass or fail our changes to cohesion in conducting compounds. r²SCAN had the right sign for 0 of 2 guests that mechanical tests find to strengthen NiAl's boundaries, or for 2 of 2 with the guest left where the cut finds it. No other compound was checked.", "with_the_guest_in_its_lowest_form_on_or_just_under_either_face": {"form": "in place of Ni, 0.5 Å beyond the outermost plane of a face that ends in Ni", "r²SCAN": {"site_without_the_guest": {"neighbours": "3 Si at a mean 2.19 Å and 3 Ni at a mean 2.78 Å"}, "guest_off_that_site_A": 0.77, "guest_to_neighbours_A": {"Si": [2.17, 2.57, 2.67], "Ni": [2.29]}, "largest_move_of_the_host_A": 0.27, "guest_Bader_charge_e": -1.05, "change_in_work_function_eV": 0.16, "segregation_energy_eV": -4.82}, "change_in_work_of_separation_eV_per_guest": {"r²SCAN": -3.13, "PBEsol": -3.03, "RPBE": -2.81}, "at_this_coverage": {"r²SCAN": {"J_m2": -0.44, "percent_of_the_clean_work": -14.2}}, "agreement": "The methods agree on the sign. In r²SCAN, PBEsol and RPBE it lowers the work of separation of the boundary. They span 0.32 eV, or 10% of the largest."}, "with_the_guest_left_where_that_cut_finds_it": {"form": "1.0 Å beyond the outermost plane of a face that ends in Ni and Si, with one Ni site left empty on the other face", "r²SCAN": {"site_without_the_guest": {"neighbours": "3 Si at a mean 2.22 Å and 4 Ni at a mean 2.64 Å"}, "guest_to_neighbours_A": {"Ni": [2.21], "Si": [2.29, 2.31]}, "largest_move_of_the_host_A": 0.58, "guest_Bader_charge_e": -1.09, "change_in_work_function_eV": -0.01, "segregation_energy_eV": -4.35}, "change_in_work_of_separation_eV_per_guest": {"r²SCAN": -2.66, "PBEsol": -2.56, "RPBE": -2.45}, "at_this_coverage": {"r²SCAN": {"J_m2": -0.37, "percent_of_the_clean_work": -12.1}}, "agreement": "The methods agree on the sign. In r²SCAN, PBEsol and RPBE it lowers the work of this parting, which isn't the easiest. They span 0.21 eV, or 8% of the largest."}}, "structure": {"about": "The lowest form at the boundary, relaxed in r²SCAN, in Å, from the guest outwards. The boundary is normal to z.", "cell": [[10.385, 6.233, 0.0], [-7.94, 6.233, 0.0], [0.0, 0.0, 25.423]], "atoms": "S 0.00 0.00 0.00; Ni -1.68 -0.60 1.33; Ni -1.68 -0.59 -1.33; Si 0.61 -1.58 -1.48; Si 0.61 -1.58 1.49; Si -0.97 1.71 1.78; Si -0.97 1.71 -1.78; Si 2.76 0.98 -1.15; Si 2.76 0.98 1.15; Ni -0.58 3.22 0.00; Ni 1.34 -3.16 0.00; Ni 1.27 1.93 2.57; Ni 1.27 1.93 -2.57; Ni 2.22 -0.58 -2.75; Ni 2.22 -0.58 2.75; Si -3.39 0.95 1.13; Ni -0.93 -3.18 -1.64; Ni -0.93 -3.18 1.64; Si -3.39 0.95 -1.13; Si -1.60 -0.23 3.55; Si -1.60 -0.23 -3.55; Si 3.02 -2.32 -1.31; Si 3.02 -2.32 1.31; Si -3.12 -2.34 1.33; Si -3.12 -2.34 -1.33; Ni 0.09 -1.78 3.74; Ni 0.09 -1.78 -3.74; Si 1.15 3.86 1.33; Si 1.14 3.86 -1.33; Si 0.83 0.39 -4.27; Si 0.84 0.39 4.27; Ni -2.73 3.15 1.56; Ni -2.73 3.15 -1.55; Ni -0.89 1.93 -4.08; Ni -0.89 1.93 4.08; Ni 4.46 -0.60 -1.31; Ni 4.46 -0.60 1.31; Ni -3.88 -0.59 2.75; Ni -3.88 -0.59 -2.75; Ni 3.39 3.15 -1.59; Ni 3.40 3.15 1.59; Si 0.84 -4.70 -1.66; Si 0.84 -4.70 1.66; Si 2.36 -2.56 -3.89; Si 2.36 -2.56 3.89; Si 0.53 3.67 3.94; Si 0.53 3.67 -3.94; Si -1.32 -3.57 -3.87; Si -1.32 -3.57 3.87; Si 3.00 2.70 3.86; Si 3.00 2.70 -3.86; Si -3.12 2.68 3.81; Si -3.13 2.68 -3.81; Si 5.13 1.60 -1.67; Si 5.13 1.60 1.67; Si -1.59 -5.35 1.14; Si -1.59 -5.35 -1.14; Si 4.50 -0.25 -3.51; Si 4.50 -0.25 3.51; Ni -4.82 -3.07 0.00; Ni -5.70 0.61 0.00; Ni -4.87 1.93 2.49; Ni -4.87 1.93 -2.49; Ni -3.05 -4.32 -2.51; Ni -3.05 -4.32 2.51; Si -5.56 -1.30 1.31; Si -5.56 -1.30 -1.31; Ni -3.03 0.69 5.01; Ni -3.03 0.69 -5.01; Ni 3.09 0.68 -5.00; Ni 3.09 0.68 5.00; Ni -2.05 -1.81 -5.27; Ni -2.05 -1.81 5.27; Ni 0.93 -4.31 -4.00; Ni 0.93 -4.32 4.00; Si -3.76 -2.56 -3.90; Si -3.76 -2.56 3.90; Si 0.22 -1.49 -6.00; Si 0.22 -1.49 6.00; Ni 0.39 5.62 2.78; Ni 0.39 5.62 -2.78; Ni 6.51 0.65 0.00; Si -1.31 1.43 6.35; Si -1.31 1.43 -6.35; Ni 0.96 0.67 6.56; Ni 0.96 0.67 -6.56; Si -5.28 0.40 4.25; Si -5.28 0.40 -4.25; Ni 5.23 1.92 4.02; Ni 5.23 1.92 -4.02; Ni 4.07 -1.81 -5.25; Ni 4.07 -1.81 5.25; Si 6.66 -1.26 -1.32; Si 6.66 -1.26 1.32; Ni 0.09 3.20 6.21; Ni 0.09 3.20 -6.21; Ni 1.92 -3.03 -6.17; Ni 1.92 -3.03 6.17; Si 2.35 2.44 6.41; Si 2.35 2.44 -6.41; Ni 2.25 4.44 5.28; Ni 2.24 4.44 -5.28; Ni -5.99 -1.76 3.69; Ni -6.00 -1.76 -3.69; Si 2.66 -0.86 6.76; Si 2.66 -0.86 -6.76; Ni 6.21 -1.77 -3.68; Ni 6.21 -1.77 3.68; Ni -1.19 -5.56 -5.02; Ni -1.18 -5.56 5.02; Ni -1.19 -0.55 7.50; Ni -1.19 -0.56 -7.50; Si -3.45 -0.85 -6.77; Si -3.45 -0.85 6.77; Si -1.93 -3.80 6.42; Si -1.93 -3.80 -6.42; Si -3.76 2.44 6.41; Si -3.76 2.44 -6.41; Ni -7.79 -0.65 1.31; Ni -7.79 -0.65 -1.31; Si 0.53 -4.79 6.33; Si 0.53 -4.79 -6.33; Ni -4.18 -3.03 -6.19; Ni -4.18 -3.03 6.19; Si 4.81 1.44 -6.33; Si 4.81 1.44 6.33; Si 6.94 0.39 -4.27; Si 6.94 0.39 4.27; Ni -0.21 -3.05 -7.74; Ni -0.21 -3.05 7.74; Ni -5.16 0.68 6.54; Ni -5.16 0.68 -6.54; Si -7.72 -0.26 3.52; Si -7.72 -0.26 -3.52; Si -5.88 -1.49 5.97; Si -5.88 -1.49 -5.97; Ni -2.04 3.19 -7.74; Ni -2.04 3.19 7.74; Si 0.82 5.37 6.78; Si 0.82 5.37 -6.78; Si 6.33 -1.51 -5.97; Si 6.33 -1.51 5.97; Si 0.53 0.21 8.84; Si 0.53 0.21 -8.84; Ni 4.92 -0.56 7.48; Ni 4.92 -0.56 -7.48; Si 2.05 -2.76 8.47; Si 2.05 -2.76 -8.47; Ni 1.94 1.95 8.72; Ni 1.94 1.95 -8.72; Si 0.22 3.48 8.48; Si 0.22 3.48 -8.48; Si -1.94 1.19 -8.92; Si -1.94 1.19 8.92; Ni 4.07 3.19 7.73; Ni 4.07 3.19 -7.73; Ni 2.78 -0.60 -9.04; Ni 2.78 -0.60 9.04; Si -1.62 -2.12 -9.22; Si -1.62 -2.12 9.22; Ni 7.06 0.67 6.55; Ni 7.06 0.67 -6.55; Ni -3.33 -0.60 -9.05; Ni -3.33 -0.60 9.05; Si -4.06 -2.76 8.47; Si -4.06 -2.76 -8.47; Ni -4.17 1.95 8.71; Ni -4.17 1.95 -8.72; Si 4.17 1.19 -8.91; Si 4.17 1.19 8.91; Ni -2.34 -4.29 8.72; Ni -2.34 -4.29 -8.72; Ni 0.65 -1.77 9.96; Ni 0.65 -1.77 -9.96; Si -0.11 -5.05 -8.91; Si -0.11 -5.05 8.91; Ni -0.20 1.96 10.23; Ni -0.20 1.96 -10.24; Si 2.66 4.11 9.21; Si 2.66 4.12 -9.21; Si -5.58 0.21 8.83; Si -5.58 0.21 -8.83; Ni -7.29 -0.55 7.48; Ni -7.30 -0.55 -7.48; Si 4.48 -2.12 -9.21; Si 4.48 -2.12 9.21; Ni 0.95 5.64 -9.06; Ni 0.95 5.64 9.06; Ni -1.18 4.47 -9.96; Ni -1.18 4.47 9.96; Si 6.63 0.20 -8.83; Si 6.63 0.20 8.83; Ni 1.63 -4.28 -10.23; Ni 1.63 -4.28 10.23; Si -0.13 -0.03 -11.38; Si -0.13 -0.03 11.38; Ni -2.36 0.75 -11.16; Ni -2.36 0.75 11.16; Si 2.02 2.29 11.06; Si 2.02 2.29 -11.06; Ni -5.46 -1.76 -9.96; Ni -5.46 -1.76 9.96; Ni -1.58 -1.74 -11.41; Ni -1.58 -1.74 11.41; Si 2.31 -1.05 -11.41; Si 2.31 -1.05 11.41; Ni 3.75 0.75 -11.16; Ni 3.75 0.75 11.16; Si -2.26 -3.94 11.06; Si -2.26 -3.94 -11.06; Ni 5.90 1.95 10.23; Ni 5.90 1.95 -10.23; Si -4.09 2.29 11.06; Si -4.09 2.29 -11.06; Si 0.15 -3.28 -11.58; Si 0.15 -3.28 11.58; Si -1.68 2.95 -11.58; Si -1.68 2.95 11.58; Si -3.80 -1.05 -11.41; Si -3.80 -1.05 11.41; Ni 4.53 -1.74 -11.41; Ni 4.53 -1.74 11.41; Ni -0.53 -5.48 -11.16; Ni -0.53 -5.48 11.16; Si 0.48 5.19 -11.41; Si 0.48 5.19 11.41; Ni 2.70 4.49 -11.41; Ni 2.70 4.49 11.41; Si 4.43 2.95 -11.58; Si 4.43 2.95 11.58; Ni 1.55 0.72 12.71; Si 5.97 -0.03 -11.38; Si 5.97 -0.03 11.38; Si -6.24 -0.03 -11.38; Si -6.24 -0.03 11.38; Ni 0.62 3.26 12.71; Ni 2.45 -2.98 12.71; Ni -4.55 0.72 12.71; Ni -3.66 -2.98 12.71; Ni 7.66 0.72 12.71"}, "run_times": ["relaxations with the learned potential PET-MAD, which propose the guest's sites, 3 runs (96 to 240 atoms): 59 to 1,301 s each on 16 vCPUs (AMD EPYC).", "r²SCAN relaxation, 2 runs (96 atoms): 98 to 115 s each on 8 vCPUs (AMD EPYC).", "r²SCAN single point, with a search for lower electronic states, in the DFT code, 2 runs (96 atoms): 336 to 1,415 s each on 8 vCPUs (AMD EPYC, Intel Xeon).", "PBEsol stresses of the perfect crystal, for its lattice, in the DFT code (8 atoms): 54 s on 16 vCPUs (AMD EPYC).", "PBEsol single point, with a search for lower electronic states, in the DFT code, 2 runs (96 atoms): 165 to 589 s each on 8 vCPUs (AMD EPYC, Intel Xeon).", "RPBE stresses of the perfect crystal, for its lattice, in the DFT code (8 atoms): 49 s on 16 vCPUs (AMD EPYC).", "RPBE single point, with a search for lower electronic states, in the DFT code, 2 runs (96 atoms): 156 to 195 s each on 8 vCPUs (AMD EPYC).", "r²SCAN relaxation, 9 runs (240 atoms): 13 to 37 s each on one H200.", "r²SCAN relaxation, 9 runs (240 atoms): 191 to 432 s each on 16 vCPUs (AMD EPYC).", "r²SCAN single point, with a search for lower electronic states, in the DFT code, 2 runs (240 atoms): 59 to 130 s each on one H100.", "r²SCAN single point, with a search for lower electronic states, in the DFT code, 4 runs (240 atoms): 657 to 900 s each on 32 vCPUs (AMD EPYC).", "r²SCAN single point, with a search for lower electronic states, in the DFT code, 4 runs (240 atoms): 55 to 107 s each on one H200.", "PBEsol single point, with a search for lower electronic states, in the DFT code, 4 runs (240 atoms): 30 to 43 s each on one H200.", "RPBE single point, with a search for lower electronic states, in the DFT code, 4 runs (240 atoms): 29 to 43 s each on one H200.", "r²SCAN relaxation, 2 runs (240 atoms): 36 to 43 s each on one H100.", "PBEsol single point, with a search for lower electronic states, in the DFT code (240 atoms): 44 s on one H100.", "RPBE single point, with a search for lower electronic states, in the DFT code (240 atoms): 50 s on one H100."]}